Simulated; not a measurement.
{"formula": "SrVO3", "space_group": "P4/mbm", "property": "effective masses", "method": {"name": "r²SCAN+U without spin–orbit coupling or phonons, as the bare bands' conductivity masses, averaged over each edge's carriers at 300 K", "program": "The DFT code and BoltzTraP2 26.3.1"}, "notes": ["A carrier's mass is the harmonic mean over directions.", "The distance to the next band is the least at one k-point, among the states within 0.1 eV of the edge.", "The moments are held in their order, which a real crystal may have lost at 300 K. Another order, even of nearly the same energy, can halve or double a heavy mass.", "Values are capped at 50 mₑ. A heavier mass is only rough, and the interpolation's noise can make it far too light.", "These masses can depend strongly on the U, and with the same U two codes differed by a quarter in one of our tests. Real carriers in such a crystal may hop as small polarons, which are left out.", "The remaining notes are on the crystal's structure and ground state.", "r²SCAN+U can choose the wrong magnetic order, or give one to a crystal that really has none.", "A U can give moments to a compound with one d electron that really has none, as it does the metal SrVO₃, and VO₂, whose ions really pair."], "caution": "Some of these results are doubtful; see the notes after them.", "structure": {"cell": {"a": 5.406, "c": 3.936}, "sites": [["Sr", "2a", 0, 0, 0], ["V", "2c", 0, 0.5, 0.5], ["O", "2d", 0, 0.5, 0], ["O", "4h", 0.2407, 0.7407, 0.5]], "relaxed_in": "r²SCAN+U (U = 1 eV on V)", "starting_structure": "a calculated one from the Open Quantum Materials Database"}, "values": {"electron_mass_mₑ": 0.79, "electron_masses_by_direction_mₑ": {"in the ab plane": 0.53, "along c": "over 50"}, "electron_density_of_states_mass_mₑ": 1.9, "effective_density_of_conduction_states_at_300_K_per_cm3": 6.8e+19, "distance_to_the_next_conduction_band_of_its_spin_eV": 0.71, "hole_mass_mₑ": 3.4, "hole_masses_by_direction_mₑ": {"in the ab plane": 3.0, "along c": 4.9}, "hole_density_of_states_mass_mₑ": 19, "effective_density_of_valence_states_at_300_K_per_cm3": 2.1e+21, "distance_to_the_next_valence_band_of_its_spin_eV": 0.0}, "ground_state": {"method": "r²SCAN+U", "program": "dft", "energy_above_hull_meV_per_atom": 0, "magnetic_order": "antiferromagnetic"}, "notes_on_the_results": {"notes": ["Electrons: 0.53 mₑ in the ab plane and over 2800 along c, with a harmonic mean of 0.79. Their density-of-states mass, with all bands and valleys, is 1.95 mₑ. At the edge's own wavevector, the next band of its spin lies 0.72 eV higher. Among the states within 0.1 eV of the edge, that vertical distance falls to about 0.71 eV.", "Two bands of one spin meet at the valence top.", "The gap of these bands, 0.17 eV, is well under HSE06's, 1.51, but HSE06 can overstate the gaps of such compounds, so either may be the nearer.", "The real crystal may be a metal, without these band edges.", "The magnetic cell is twice as large as the crystal's primitive cell. That folds the bands, so the next band can be the same one, brought from another wavevector.", "The remaining notes are on the crystal's structure and ground state.", "The crystal's relaxation began in space group Pnma with 20 atoms in the primitive cell, and ended within 0.03 Å of the higher symmetry of space group P4/mbm."], "on_the_method": {"known_error": "We have no test on magnets or on bands as narrow as its holes', whose masses depend strongly on the functional and the U, and whose real carriers often hop as small polarons."}}, "run_times": {"this_property": ["r²SCAN+U single point with band energies, 7 runs (20 atoms, 400 k-points, spin-polarised): from 12 s (bands at 1 k-point) to 49 s (bands at 320 k-points) on 16 vCPUs (AMD EPYC), summing to 3.6 min.", "BoltzTraP2, band interpolation and Boltzmann transport (20 atoms, 6 bands, 586 irreducible k-points): 12 s on 4 vCPUs (AMD EPYC).", "Together these used 58 vCPU-minutes."]}}